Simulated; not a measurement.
{"step": "CH2C(O)CHCO* → CH2C(CH)O* + CO*", "face": "Ru(0001)", "about": "Part of a network of reactions for the thermal atomic layer deposition of Ru on itself. The slab was cut from the crystal at rev-vdW-DF2's lattice (a = 2.711, c = 4.276 Å), and is 6.4 Å thick, with its lowest 50% of atoms held. In rev-vdW-DF2's tests of this slab with Cl, CO and an adatom, a finer k-mesh than the energies' moved an energy of adsorption by up to 0.01 eV (0.5%), a wider cell (where the site was the same) by 0.01 eV (0.6%), and more held layers by 0.07 eV (3.3%), where the percentages are of those energies' mean size.", "method": "Plane-wave PAW DFT in our DFT code. rev-vdW-DF2 made the structures and vibrations, from starts that learned potentials proposed, and r²SCAN+rVV10, optB88-vdW and RPBE are single points on those structures. optB88-vdW is close kin to rev-vdW-DF2, so their agreement shows little, and RPBE has no dispersion, so it binds large fragments too weakly. A star marks what is adsorbed. Each fragment is alone in its cell on a clean face, where a film that grows is crowded and rough. Energies are electronic, with no zero-point energy unless they say so. The slab is Ru64, with its lowest 32 atoms held, in a cell of 1.02 nm² by 22.5 Å, with a dipole correction. Its k-mesh is 2×2 shifted for structures and 3×3 shifted for energies, which are extrapolated from a Gaussian smearing of 0.2 eV. Each energy had a search for lower electronic states. rev-vdW-DF2's also tested for a magnet, and the other methods have spin only where it found one. Wavenumbers are with the slab held still, so by the reduced mass the stretch of a bond to one of its atoms is too low, by up to about half where that atom is much the lighter. Reactants and products are each at their lowest found, and apart, from runs that aren't among those timed here. Atoms count as bonded within 1.22 times the sum of their covalent radii plus 0.1 Å, and hollows of different stacking aren't told apart.", "search": "The learned potential PET-MAD began 18 scans and 40 guesses with the bonds half made, and refined the lowest, which it also tried at 24 other places. Another learned potential climbed from 32 copies of the lowest tops. DFT tried 4 of the lowest paths, and a lower one may exist. Moves between sites and conformers are taken to be faster than the step. One calculator jumped between all these structures, which is the likely cause of any warning on its trajectory's energy.", "known_errors": ["Against 15 barriers of small molecules on Ru, Rh, Ir and NiAl, derived from measurements (three are those of functionals that match molecular beams, one of them RPBE), the mean absolute error was 0.41 eV (46% of the mean size) in rev-vdW-DF2, 0.50 (55%) in r²SCAN+rVV10, 0.35 (39%) in optB88-vdW and 0.16 (18%) in RPBE. On average rev-vdW-DF2 put the 7 from the gas 0.56 eV (77%) too low, the 5 splittings on the surface 0.29 eV (31%) too low and the 3 recombinations 0.28 eV (22%) too high. In rev-vdW-DF2, 29 differences between them of over 0.2 eV (0.87 on average) were 58% off, and 86% had the right sign. So rev-vdW-DF2 missed our pass mark (0.2 eV and 25%, with differences under 50% off and 85% right in sign). RPBE met it. Trends between faces are barely tested. No measured case had a halogen, a precursor or a large ligand, or was on Mo or a silicide.", "A random 162 steps were searched again on PET-MAD alone, about three times as hard and from another seed. In rev-vdW-DF2 its top was over 0.1 eV lower (about 14% of a typical barrier) in 24, and that much higher in 11. Only 10 of the lower ones were converged saddles that lead to the products, and those were at most 0.5 eV lower.", "As a test of the program alone, VASP made r²SCAN+rVV10 single points on the same structures for 1099 steps of smaller fragments without spin. Its barriers differed from our DFT code's by a mean 0.004 eV (0.6% of their mean size), and by at most 0.03."], "outcome": "The top is a saddle that was converged on DFT's forces, with a negative curvature along its mode. DFT relaxations from its two sides gave the structures before and after it. Those could stop at 0.05 eV/Å, so either may be a shelf and no true minimum.", "top_above_the_reactants_eV": {"rev-vdW-DF2": 0.93, "r²SCAN+rVV10": 0.96, "optB88-vdW": 0.96, "RPBE": 0.76, "range": "0.20 eV, 22% of their mean size (0.03 eV without RPBE)"}, "reaction_energy_eV": {"rev-vdW-DF2": -0.06, "r²SCAN+rVV10": -0.09, "optB88-vdW": -0.07, "RPBE": -0.34, "range": "0.28 eV, 200% of their mean size (0.03 eV without RPBE)", "signs": "agree"}, "rates": {"about": "By transition-state theory, at kT/h over the highest in free energy of the top and the two sides, with no tunnelling, diffusion or count of equivalent paths. Where two fragments meet, a constant is per site, and is to be multiplied by both coverages. The adsorbate's atoms vibrate harmonically on a rigid slab, with imaginary modes and those under 50 cm⁻¹ raised to that, which understates the entropy of what is loosely bound.", "°C": [200, 300, 400], "forward": {"rev-vdW-DF2_zero_point_change_to_the_top_eV": -0.08, "rev-vdW-DF2_prefactor_over_the_top_at_300_°C_per_s": "4.8e+13", "log10_rate_constant_per_s": {"rev-vdW-DF2": [4.6, 6.2, 7.4], "r²SCAN+rVV10": [4.3, 6.0, 7.2], "optB88-vdW": [4.2, 6.0, 7.2], "RPBE": [6.4, 7.7, 8.7], "range": [2.2, 1.7, 1.5], "range_without_RPBE": [0.4, 0.2, 0.2]}}, "backward": {"rev-vdW-DF2_zero_point_change_to_the_top_eV": 0.0, "rev-vdW-DF2_prefactor_over_the_top_at_300_°C_per_s": "1.3e+12", "log10_rate_constant_per_s": {"rev-vdW-DF2": [1.6, 3.4, 4.7], "r²SCAN+rVV10": [0.9, 2.9, 4.2], "optB88-vdW": [1.1, 3.0, 4.4], "RPBE": [0.4, 2.4, 3.8], "range": [1.2, 1.0, 0.9], "range_without_RPBE": [0.7, 0.5, 0.5]}}}, "in_rev-vdW-DF2": {"apart": {"CH2C(O)CHCO*": "C to 1 Ru (×2); O to 1 Ru (×2); C to 3 Ru", "CH2C(CH)O*": "C to 3 Ru; C to 1 Ru (×2); O to 1 Ru", "CO*": "C to 1 Ru"}, "along_the_path": {"before": {"eV_against_the_top_on_the_structures_mesh": 0.0, "parting_C6–C8_Å": 1.55, "bonded": "C to 2 Ru (×2); C to 1 Ru (×2); O to 1 Ru"}, "top": {"eV_against_the_top_on_the_structures_mesh": 0.0, "parting_C6–C8_Å": 1.64, "bonded": "C to 2 Ru (×2); C to 1 Ru (×2); O to 1 Ru"}, "after": {"eV_against_the_top_on_the_structures_mesh": -0.83, "parting_C6–C8_Å": 2.84, "bonded": "C to 1 Ru (×2); O to 1 Ru; C to 3 Ru (×2)"}}, "at_the_top": {"bonds_to_the_slab_Å": {"C1–Ru(s)": [2.27, 2.5], "C4–Ru(s)": [2.26], "O5–Ru(s)": [2.05], "C6–Ru(s)": [2.23, 2.28], "C8–Ru(s)": [1.92]}, "own_bonds_Å": {"C1–H2": 1.12, "C1–H3": 1.09, "C1–C4": 1.45, "C4–O5": 1.32, "C4–C6": 1.46, "C6–H7": 1.1, "C6–C8": 1.64, "C8–O9": 1.19}, "bader_charge_e": -0.9, "bader_charges_e": {"C1": -0.23, "H2": 0.04, "H3": 0.07, "C4": 0.64, "O5": -1.04, "C6": -0.24, "H7": 0.08, "C8": 0.87, "O9": -1.07}, "work_function_eV": {"clean": 5.3, "with_it": 5.2}, "d_band_centre_of_the_bonded_atoms_when_clean_eV": -1.46, "largest_move_of_a_slab_atom_Å": 0.18, "wavenumbers_cm-1": "149i 64 116 128 195 240 309 371 385 430 507 536 616 640 651 826 870 933 948 1089 1239 1274 1367 1773 2751 3008 3044", "structure_Å": "C1 0.00 0.00 2.02; H2 0.48 -1.00 2.17; H3 0.53 0.79 2.56; C4 -1.45 -0.07 2.06; O5 -2.05 -1.24 2.03; C6 -2.23 1.16 1.92; H7 -1.94 2.06 2.47; C8 -3.85 0.93 2.07; O9 -4.45 0.86 3.10; Ru(s) 0.56 -1.39 0.01; Ru(s) -0.84 0.93 0.13; Ru(s) -2.23 -1.43 -0.01; Ru(s) -3.61 1.00 0.17"}}, "run_times": ["a search for a fragment's poses with the learned potential PET-MAD (73 atoms): 339 s on 16 vCPUs (AMD EPYC).", "a search for a step's saddles with the learned potential PET-MAD (73 atoms): 714 s on 16 vCPUs (AMD EPYC).", "rev-vdW-DF2 search for a saddle and its ends in our DFT code, with the learned potential PET-MAD choosing the steps, 2 runs (73 atoms): 408 to 648 s each on 16 vCPUs (AMD EPYC).", "rev-vdW-DF2 relaxation of a slab in our DFT code (64 atoms): 29 s on 16 vCPUs (AMD EPYC).", "rev-vdW-DF2 single point on a slab in our DFT code, with a search for lower electronic states, 3 runs (64 to 73 atoms): 16 to 310 s each on 16 vCPUs (AMD EPYC).", "r²SCAN+rVV10 single point on a slab in our DFT code, with a search for lower electronic states, 2 runs (64 to 73 atoms): 130 to 157 s each on 16 vCPUs (AMD EPYC).", "optB88-vdW single point on a slab in our DFT code, with a search for lower electronic states, 2 runs (64 to 73 atoms): 32 to 36 s each on 16 vCPUs (AMD EPYC).", "RPBE single point on a slab in our DFT code, with a search for lower electronic states, 2 runs (64 to 73 atoms): 24 to 47 s each on 16 vCPUs (AMD EPYC).", "searches for saddles and their ends with a learned potential, and not DFT (73 atoms): 18 s on one shared H100.", "rev-vdW-DF2 force constants of an adsorbate by finite differences in our DFT code, 2 runs (73 atoms): 285 to 303 s each on 16 vCPUs (AMD EPYC)."]}